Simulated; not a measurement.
{"formula": "Mg2ZrCo", "space_group": "P4mm", "property": "orbital make-up of the electronic states", "method": {"name": "r²SCAN, with Löwdin's projections of the states", "program": "our DFT code", "known_error": "In our tests on 61 crystals, our DFT code and VASP agreed within 0.05 eV on a centre and 1 point on a share nine times in ten, but another choice of orbitals often changes a share by 10 to 60% of itself, and typically moves a centre by 0.1 eV, or by 0.3 for an early metal's d and 0.7 for a metal's p."}, "notes": ["Our DFT code projects the states on free atoms' orbitals, made orthogonal by Löwdin's method, and our own script averages over energy, so counts and shares are approximate.", "A shell's centre is the mean energy of the middle 80% of its filled states, over all its element's atoms, and its marks are the means around their 10% and 90% points. Its count includes its share of the bonds, so a formally empty shell has one too.", "Energies are from the Fermi level, and states are counted down to −12 eV, or −17 for Zr 4d. A shell may have gaps between its marks, so its centre is a mean and needn't be a level. Weight in a distant band can pull a mark far out, and the centre too.", "Densities of states are of both spins, and are converged to about 5%, except beside narrow peaks and in dips. Those at the Fermi level are averaged over about 0.1 eV, so beside a steep edge they take in its tail.", "The rest of the states lies in shells that aren't named, such as most elements' outer s, or in no orbital, as between the atoms. Most metals' empty p shells aren't projected on, so their neighbours' counts and shares take in part of that weight.", "The remaining notes are on the crystal's structure and ground state.", "r²SCAN puts the magnetic metals Cr, Fe and Co too low in energy beside many of their compounds, so one that has been made can seem unstable, most of all where that element is among its competing phases.", "r²SCAN can give a metal moments that are too large, or that the real one lacks, and can choose the wrong order."], "caution": "The crystal's structure or ground state is in some doubt; see the notes after the results.", "values": {"filled_shells": {"Zr 4d": {"electrons_per_atom": 3.4, "centre_eV": -1.83, "lower_mark_eV": -3.6, "upper_mark_eV": -0.4}, "Co 3d": {"electrons_per_atom": 7.9, "centre_eV": -2.2, "lower_mark_eV": -3.4, "upper_mark_eV": -1.0}}, "states_at_the_fermi_level_per_eV_per_atom": 0.46, "mean_states_per_eV_per_atom_in_ranges_from_the_fermi_level": {"−1.5 to 0 eV": 0.81, "−0.3 to 0 eV": 0.54, "0 to 0.3 eV": 0.47, "0 to 1.5 eV": 0.64}, "shares_at_the_fermi_level_percent": {"Zr 4d": 46, "Co 3d": 16, "the rest": 38}, "states_at_the_fermi_level_per_eV_per_atom_of_its_element": {"Zr 4d": 0.83, "Co 3d": 0.3}}, "structure": {"cell": {"a": 3.136, "c": 7.814}, "sites": [["Mg", "1a", 0, 0, 0], ["Mg", "1b", 0.5, 0.5, 0.2903], ["Zr", "1a", 0, 0, 0.6025], ["Co", "1b", 0.5, 0.5, 0.7935]], "relaxed_in": "r²SCAN", "starting_structure": "a calculated one from the Alexandria database"}, "ground_state": {"method": "r²SCAN", "program": "our DFT code", "energy_above_hull_meV_per_atom": 105, "magnetic_order": "antiferromagnetic"}, "notes_on_the_results": {"notes": ["Within 1.5 eV of the Fermi level the density of states, per eV and atom and averaged over about 0.1 eV, is highest (1.46) at −1.20 eV. Within 1.5 eV of the Fermi level it is lowest (0.40) at +0.90 eV.", "The remaining notes are on the crystal's structure and ground state.", "In its magnetic order, a distortion strains the crystal by up to 0.7%, which is averaged out in the structure that is given."]}, "run_times": {"this_property": ["Our DFT code, r²SCAN single point with density of states (8 atoms, 330 k-points, 2,079-point k-mesh for the density of states, spin-polarised): 25 s on 16 vCPUs (AMD EPYC)."]}}